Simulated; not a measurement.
{"title": "On fluorinated rutile SnO₂(110), with 9.3 F per nm², one Sn atom takes 2 OiPr in exchange for the surface's halide", "sort": "ligand exchange", "process": "A model of a step in thermal atomic layer etching. Materials and reagents are varied systematically, so this pair needn't be a known or workable etch.", "surface": "fluorinated rutile SnO₂(110), with 9.3 F per nm². The reacting atom is one of the top Sn atoms, chosen for its bonds to F. It starts with 5 O and 1 F as neighbours, of which 1 F is terminal.", "notation": "Each energy is that of its equation's right side less the left, so it's negative where energy is released. What isn't in square brackets is a gas. OiPr is isopropoxide.", "series": [{"series": "On fluorides and fluorinated surfaces, a metal atom takes 2 OiPr in exchange for the surface's halide", "what_changes": "the surface", "here": "fluorinated rutile SnO₂(110), with 9.3 F per nm²"}, {"series": "On fluorinated rutile SnO₂(110), with 9.3 F per nm², one Sn atom takes 2 of an anionic ligand in exchange for the surface's halide", "what_changes": "the ligand", "here": "OiPr"}, {"series": "On fluorinated rutile SnO₂(110), with 9.3 F per nm², one Sn atom takes one OiPr after another", "what_changes": "their number", "here": 2}], "method": {"slab": "The slab was cut from the bulk crystal, with 4 trilayers, of which the lowest 2 are held. Some of the top layer's O were each exchanged for two F, at places that were sought with the learned potential PET-MAD and ranked in r²SCAN+rVV10. Its back has the same ending, which is held too. For this record DFT relaxed all but the 78 held atoms of the slab's 156 (Sn₄₈O₈₄F₂₄), in a periodic cell of 11.71 by 11.71 Å at 70° (1.29 nm²) that is 35 Å high.", "dft": "Plane-wave PAW DFT in our DFT code, with a cutoff of 570 eV (around which the plane waves fade out), the Γ point alone, Gaussian smearing of 0.02 eV and a dipole correction. Each gas is one molecule in a box, at the same cutoff. Structures were converged on r²SCAN+rVV10's own forces, to 0.03 eV/Å unless a doubt says otherwise, by our optimiser, in which a learned potential only chooses the next point. Each energy is then a single point with a search for lower electronic states, magnetic ones included. The values in HSE06-D3(BJ), rev-vdW-DF2, RPBE and ωB97M-V are such single points on r²SCAN+rVV10's structures, and not those methods' own minima or saddles. RPBE has no dispersion term, so can put a state that dispersion binds, as it does a large adsorbed molecule, far too high.", "search": "Each changed surface was searched with the potential PET-MAD-S 1.6, learned from r²SCAN without spin, with D3(BJ) added, in 144 to 768 relaxations from random starts, short hot dynamics, ligands placed anew and hops of anions. Only forms in which every ligand is whole and bonded to the reacting atom, and no other metal atom has moved by over 1.6 Å, were counted. Those counts include a deeper search, from new starts and with more moves of anions, for the surface with 2 OiPr on its Sn atom and 2 F fewer and the surface without its Sn atom and 4 F. The vacancy was also searched without the limit on moves, which gained 0.1 eV at most. More starts were then made from these states' forms and their relatives' (with other ligands, or more or fewer, on this slab or a like one), and most were first relaxed and ranked with a second learned potential. Such a start led DFT to the given form of [the surface with 2 OiPr on its Sn atom and 2 F fewer]. This record's counts and times leave out that ranking, and the starts that weren't kept. Molecules' shapes and spins were searched with the learned potential OrbMol-v2. DFT relaxed the lowest one or few of each, and its own lowest is given. A lower form may exist."}, "known_errors": ["This sort missed our check against the temperatures at which chlorosilanes and TiCl₄ begin to etch fluoride powders, which tests only an order. Over 17 cases, the energy of an atom's whole removal from one flat face in r²SCAN+rVV10 put 28 of 38 like pairs (74%) in the measured order, where the mark was 75% and chance gives 50%. Those cases rest on seven slabs, and no other ligand or sort of surface was tested.", "A search with twice the effort and another seed led DFT to a form of one of the changed surfaces over 0.1 eV lower in 11 of 46 repeated cases (by up to 1.33 eV). Those repeats were made without any deeper search. On halides, slabs with 1.5 to 2.1 times the atoms changed 12 cases' energies by 0.076 eV on average (2.1% of their mean size), and by at most 0.22. VASP, on the same structures and where it found the same total moments, changed 26 cases' energies by 0.035 eV on average (1.3% of their mean size), and by at most 0.18. A finer k-mesh changed 24 cases' energies by 0.007 eV on average (0.2% of their mean size), and by at most 0.08.", "With two or more ligands on the atom, one search alone can miss a far lower form. ", "Molecules and crystals passed our check of the changes between like cases, against measured or tabulated enthalpies, which include the vibrations that these energies lack. r²SCAN+rVV10's mean errors, with their shares of the enthalpies' mean size, were 0.17 eV (5%) for 19 sublimations of halides, 0.10 eV (9%) for 13 gaseous dimers and adducts, 0.31 eV (33%) for 9 gas reactions that each exchange two to four F for Cl (half of it from InF₃ alone) and 0.33 eV (35%) for 4 reactions that form gaseous acetylacetonates. In the first two groups its values mostly lie above the enthalpies. On r²SCAN+rVV10's structures the four shares were 4, 8, 50 and 52% in HSE06-D3(BJ); 11, 10, 39 and 46% in rev-vdW-DF2; 43, 42, 41 and 53% in RPBE; 4, 5, 35 and 24% in ωB97M-V.", "Energies are electronic ones, extrapolated to no smearing, with no zero-point, thermal or entropy terms and no spin–orbit coupling. They hold for this slab and coverage, and the slab's size wasn't varied for this case.", "These are differences between minima. No barrier was calculated, nor any decomposition of the ligands, and each gas is the one written molecule, though some would condense or form larger ones."], "doubts": ["Binding on this face changes with the number of layers. On the bare slab, split water is bound about 0.1 eV (6%) more weakly than with five or six."], "values": [{"quantity": "energy to take up the last ligand from its acid", "definition": "[the surface with 1 OiPr on its Sn atom and 1 F fewer] + iPrOH → [the surface with 2 OiPr on its Sn atom and 2 F fewer] + HF", "eV": {"r²SCAN+rVV10": 1.74, "HSE06-D3(BJ)": 1.72, "rev-vdW-DF2": 1.41, "RPBE": 1.82}, "agreement": "The 3 methods with dispersion agree on the sign, and span 0.33 eV, or 19% of r²SCAN+rVV10's value. RPBE, without dispersion, has the same sign as r²SCAN+rVV10."}, {"quantity": "energy for the atom to leave with its ligands", "definition": "[the surface with 2 OiPr on its Sn atom and 2 F fewer] → [the surface without its Sn atom and 4 F] + SnF₂(OiPr)₂", "eV": {"r²SCAN+rVV10": 4.42, "HSE06-D3(BJ)": 4.25, "rev-vdW-DF2": 3.5, "RPBE": 0.83, "ωB97M-V": 4.48}, "agreement": "The 4 methods with dispersion agree on the sign, and span 0.98 eV, or 22% of r²SCAN+rVV10's value. RPBE, without dispersion, has the same sign as r²SCAN+rVV10."}, {"quantity": "energy for the atom to leave as its plain halide", "definition": "[the starting surface] → [the surface without its Sn atom and 4 F] + SnF₄", "eV": {"r²SCAN+rVV10": 5.96, "HSE06-D3(BJ)": 5.73, "rev-vdW-DF2": 4.69, "RPBE": 2.67, "ωB97M-V": 5.98}, "agreement": "The 4 methods with dispersion agree on the sign, and span 1.29 eV, or 22% of r²SCAN+rVV10's value. RPBE, without dispersion, has the same sign as r²SCAN+rVV10."}, {"quantity": "energy of the whole removal from this site", "definition": "[the starting surface] + 2 iPrOH → [the surface without its Sn atom and 4 F] + SnF₂(OiPr)₂ + 2 HF", "eV": {"r²SCAN+rVV10": 6.28, "HSE06-D3(BJ)": 6.03, "rev-vdW-DF2": 4.97, "RPBE": 3.26, "ωB97M-V": 6.3}, "agreement": "The 4 methods with dispersion agree on the sign, and span 1.33 eV, or 21% of r²SCAN+rVV10's value. RPBE, without dispersion, has the same sign as r²SCAN+rVV10."}], "notes": ["In the search for the surface with 1 OiPr on its Sn atom and 1 F fewer, the learned potential met a form 0.56 eV below its own lowest, in which a ligand was no longer bonded to the reacting atom, and which DFT didn't calculate. That form was passed over, so the state may be metastable.", "In the search for the surface with 2 OiPr on its Sn atom and 2 F fewer, the learned potential met a form 2.49 eV below the given one, in which a ligand was no longer bonded to the reacting atom, and which DFT didn't calculate (DFT met a form 1.39 eV lower in which a ligand was no longer bonded to the reacting atom). That form was passed over, so the state may be metastable.", "With 2 OiPr, 1 of the surface's own O has changed site. That state's energy includes this, on which the methods can differ much."], "states": {"about": "All of these are r²SCAN+rVV10's, unless a key names another method. An atom's number is its place in the cell, and a bonded neighbour is any atom within about 1.3 times the sum of the covalent radii. A slab's gap and edges are those of the whole thin slab at its k-points, surface states and underside included, so they aren't the material's own. Where a molecule has no bound empty level, its LUMO is a state of its box. The dipole is the whole cell's, and is positive where its positive end is on top. Numbers differ from state to state. Positions are those of the reacting atom, its ligands and their bonded neighbours, or of the atoms around a vacancy, with the vacuum along +z.", "each": [{"state": "the starting surface", "formula": "Sn₄₈O₈₄F₂₄", "bonded_neighbours_Å": {"Sn139": "F151 1.90, O109 2.09, O123 2.09, O131 2.09, O127 2.09, O121 2.09"}, "bonds_that_tie_it_to_the_surface_Å": {"Sn139": [2.09, 2.09, 2.09, 2.09, 2.09]}, "bader_charges_e": {"Sn139": 2.65}, "gap_eV": {"r²SCAN+rVV10": 2.17, "HSE06-D3(BJ)": 3.29}, "band_edges_from_the_vacuum_eV": {"r²SCAN+rVV10": {"highest_filled": -9.93, "lowest_empty": -7.76}, "HSE06-D3(BJ)": {"highest_filled": -10.93, "lowest_empty": -7.64}}, "dipole_e_Å": -0.01, "positions_Å": "O109 7.16 0.92 16.07; O121 9.24 0.74 18.04; O123 6.62 -1.09 18.04; O127 5.08 1.10 18.04; O131 7.70 2.94 18.04; Sn139 7.16 0.92 18.15; F151 7.16 0.92 20.05"}, {"state": "the surface with 1 OiPr on its Sn atom and 1 F fewer", "formula": "Sn₄₈C₃H₇O₈₅F₂₃", "bonded_neighbours_Å": {"Sn139": "O156 1.94, O127 2.10, O121 2.11, O131 2.11, O123 2.11, O109 2.12"}, "bonds_that_tie_it_to_the_surface_Å": {"Sn139": [2.1, 2.11, 2.11, 2.11, 2.12]}, "ligands'_bonds_to_metal_atoms_Å": ["OiPr: O156–Sn139 1.94"], "rise_from_its_starting_place_Å": 0.06, "bader_charges_e": {"Sn139": 2.57, "O156": -1.14, "sum over the ligands": -0.52}, "gap_eV": {"r²SCAN+rVV10": 0.27, "HSE06-D3(BJ)": 1.15}, "dipole_e_Å": 0.43}, {"state": "the surface with 2 OiPr on its Sn atom and 2 F fewer", "formula": "Sn₄₈C₆H₁₄O₈₆F₂₂", "other_starts_relaxed_by_dft_lie_higher_by_eV": [0.52, 0.52, 0.52, 0.85, 1.28], "bonded_neighbours_Å": {"Sn139": "O155 1.94, O131 2.02, O127 2.14, O123 2.18, O166 2.22, O121 2.55"}, "bonds_that_tie_it_to_the_surface_Å": {"Sn139": [2.02, 2.14, 2.18, 2.55]}, "ligands'_bonds_to_metal_atoms_Å": ["OiPr: O155–Sn139 1.94", "OiPr: O166–Sn139 2.22, O166–Sn144 2.11"], "rise_from_its_starting_place_Å": 0.93, "bader_charges_e": {"Sn139": 2.49, "O155": -1.1, "O166": -1.2, "sum over the ligands": -1.05}, "gap_eV": {"r²SCAN+rVV10": 1.28, "HSE06-D3(BJ)": 2.26}, "band_edges_from_the_vacuum_eV": {"r²SCAN+rVV10": {"highest_filled": -7.06, "lowest_empty": -5.78}, "HSE06-D3(BJ)": {"highest_filled": -7.9, "lowest_empty": -5.63}}, "dipole_e_Å": 1.44, "positions_Å": "O121 9.22 0.79 18.28; O123 5.58 3.38 19.26; O127 5.15 1.06 18.16; O131 7.69 2.98 17.68; Sn139 6.98 1.70 19.08; Sn144 9.72 2.75 18.10; O155 7.10 0.24 20.34; C156 6.81 0.32 21.75; C157 5.61 1.20 22.03; C158 6.64 -1.11 22.22; H159 7.70 0.75 22.24; H160 4.73 0.81 21.52; H161 5.79 2.23 21.70; H162 5.41 1.25 23.10; H163 5.76 -1.55 21.78; H164 6.54 -1.11 23.31; H165 7.52 -1.70 21.95; O166 8.67 2.85 19.94; C167 9.15 2.90 21.31; C168 10.29 1.92 21.50; C169 9.53 4.33 21.66; H170 8.30 2.60 21.92; H171 10.60 1.89 22.54; H172 11.16 2.23 20.91; H173 9.99 0.91 21.19; H174 10.35 4.68 21.04; H175 9.86 4.36 22.70; H176 8.67 4.99 21.55"}, {"state": "iPrOH", "formula": "C₃H₈O", "bonded_neighbours_Å": {"H1": "O2 0.96"}, "bader_charges_e": {"H1": 0.55, "O2": -1.11}}, {"state": "HF", "formula": "HF", "bonded_neighbours_Å": {"H1": "F2 0.92"}, "bader_charges_e": {"H1": 0.72, "F2": -0.72}}, {"state": "the surface without its Sn atom and 4 F", "formula": "Sn₄₇O₈₄F₂₀", "other_starts_relaxed_by_dft_lie_higher_by_eV": [0.21, 0.46], "bonded_neighbours_Å": {"O109": "Sn85 1.97, Sn90 1.98", "O121": "Sn135 1.94, Sn143 1.95", "O131": "Sn136 1.94, Sn143 1.95", "O123": "Sn139 1.95, Sn133 1.95", "O127": "Sn139 1.95, Sn134 1.95", "Sn139": "O123 1.95, O127 1.95, O110 2.01, O126 2.16, O129 2.16", "Sn143": "O131 1.95, O121 1.95, O111 2.01, O122 2.11, O132 2.11", "Sn133": "O123 1.95, O128 2.04, O117 2.05, O115 2.06, F144 2.09, F149 2.15"}, "gap_eV": {"r²SCAN+rVV10": 1.68, "HSE06-D3(BJ)": 2.74}, "dipole_e_Å": 1.01, "positions_Å": "O109 7.17 0.92 16.01; O121 9.44 0.78 18.42; O123 6.51 -1.29 18.44; O127 4.86 1.07 18.44; O131 7.81 3.11 18.42; Sn133 7.75 -2.73 18.02; Sn139 4.66 -0.83 18.03; Sn143 9.67 2.67 18.02"}, {"state": "SnF₂(OiPr)₂", "formula": "SnC₆H₁₄O₂F₂", "other_starts_relaxed_by_dft_lie_higher_by_eV": [0.04], "bonded_neighbours_Å": {"Sn1": "F3 1.91, F2 1.92, O4 1.93, O15 1.93"}, "bader_charges_e": {"Sn1": 2.54, "F2": -0.72, "F3": -0.72, "O4": -1.14, "O15": -1.14}, "homo_lumo_gap_eV": {"r²SCAN+rVV10": 4.39, "HSE06-D3(BJ)": 5.59}, "positions_Å": "Sn1 10.81 10.45 8.02; F2 11.51 11.81 9.17; F3 11.50 10.90 6.30; O4 11.42 8.67 8.47; C5 12.74 8.26 8.04; C6 12.98 6.91 8.68; C7 13.79 9.28 8.43; H8 12.73 8.15 6.95; H9 12.99 7.00 9.77; H10 12.19 6.21 8.40; H11 13.93 6.50 8.35; H12 13.62 10.24 7.93; H13 14.79 8.94 8.14; H14 13.78 9.44 9.51; O15 8.88 10.53 8.12; C16 8.24 11.81 8.30; C17 6.75 11.55 8.21; C18 8.72 12.81 7.27; H19 8.49 12.18 9.30; H20 6.45 10.80 8.94; H21 6.50 11.19 7.21; H22 6.20 12.47 8.40; H23 8.53 12.43 6.26; H24 9.80 13.01 7.37; H25 8.21 13.77 7.39"}, {"state": "SnF₄", "formula": "SnF₄", "bonded_neighbours_Å": {"Sn1": "F5 1.88, F4 1.88, F2 1.88, F3 1.88"}, "bader_charges_e": {"Sn1": 2.72, "F5": -0.68}}]}, "run_times": ["r²SCAN+rVV10 relaxation in our DFT code, with the learned potential PET-MAD choosing the steps, 15 runs (151 to 176 atoms): 72 to 661 s each on 16 vCPUs (AMD EPYC, AMD EPYC 9755, Intel Xeon, Intel Xeon 6975P-C).", "r²SCAN+rVV10 single point in our DFT code, with a search for lower electronic states, 15 runs (151 to 176 atoms): 98 to 300 s each on 16 vCPUs (AMD EPYC, AMD EPYC 9755, Intel Xeon, Intel Xeon 6975P-C).", "search for low forms with the learned potential PET-MAD and D3(BJ), 7 runs (151 to 176 atoms): 1,717 to 5,797 s each on 16 vCPUs (AMD EPYC, Intel Xeon).", "search for low forms with the learned potential PET-MAD and D3(BJ) (156 atoms): 2,001 s on 32 vCPUs (Intel Xeon).", "rev-vdW-DF2 single point in our DFT code, with a search for lower electronic states, 5 runs (151 to 176 atoms): 67 to 363 s each on 16 vCPUs (AMD EPYC, AMD EPYC 9755, Intel Xeon).", "RPBE single point in our DFT code, with a search for lower electronic states, 5 runs (151 to 176 atoms): 55 to 483 s each on 16 vCPUs (AMD EPYC, AMD EPYC 9755, Intel Xeon).", "HSE06-D3(BJ) single point in our DFT code, with a search for lower electronic states (156 atoms): 15 s on one H200.", "ωB97M-V single point in our DFT code, with a search for lower electronic states (156 atoms): 35 s on one H200.", "HSE06-D3(BJ) single point in our DFT code, with a search for lower electronic states, 2 runs (166 to 176 atoms): 21 to 23 s each on one H100.", "ωB97M-V single point in our DFT code, with a search for lower electronic states (176 atoms): 43 s on one H100.", "search for a molecule's low forms with the learned potential OrbMol-v2, 4 runs (2 to 25 atoms): 13 to 73 s each on 8 vCPUs (AMD EPYC, Intel Xeon).", "r²SCAN+rVV10 relaxation of a molecule in our DFT code, with the learned potential OrbMol-v2 choosing the steps, 5 runs (2 to 25 atoms): 12 to 196 s each on 16 vCPUs (AMD EPYC, Intel Xeon).", "r²SCAN+rVV10 single point of a molecule in our DFT code, with a search for lower electronic states, 3 runs (2 to 12 atoms): 32 to 40 s each on 8 vCPUs (AMD EPYC).", "rev-vdW-DF2 single point of a molecule in our DFT code, with a search for lower electronic states, 3 runs (2 to 12 atoms): 18 to 24 s each on 8 vCPUs (AMD EPYC).", "RPBE single point of a molecule in our DFT code, with a search for lower electronic states, 3 runs (2 to 12 atoms): 9 to 14 s each on 8 vCPUs (AMD EPYC).", "HSE06-D3(BJ) single point of a molecule in our DFT code, with a search for lower electronic states, 2 runs (2 to 12 atoms): 19 to 32 s each on 8 vCPUs (AMD EPYC).", "a run of our DFT code that needed more memory (12 atoms): 41 s on 8 vCPUs (AMD EPYC).", "ωB97M-V single point of a molecule in our DFT code, with a search for lower electronic states, 2 runs (5 to 12 atoms): 13 to 16 s each on one H200.", "ωB97M-V single point of a molecule in our DFT code, with a search for lower electronic states (2 atoms): 66 s on 8 vCPUs (AMD EPYC).", "HSE06-D3(BJ) single point in our DFT code, with a search for lower electronic states, 2 runs (151 atoms): 732 to 964 s each on 16 vCPUs (AMD EPYC, Intel Xeon).", "ωB97M-V single point in our DFT code, with a search for lower electronic states, 2 runs (151 atoms): 1,204 to 1,850 s each on 16 vCPUs (AMD EPYC, Intel Xeon).", "r²SCAN+rVV10 single point of a molecule in our DFT code, with a search for lower electronic states, 2 runs (25 atoms): 104 to 135 s each on 16 vCPUs (AMD EPYC 9755, Intel Xeon).", "rev-vdW-DF2 single point of a molecule in our DFT code, with a search for lower electronic states (25 atoms): 54 s on 16 vCPUs (AMD EPYC 9755).", "RPBE single point of a molecule in our DFT code, with a search for lower electronic states (25 atoms): 30 s on 16 vCPUs (AMD EPYC 9755).", "HSE06-D3(BJ) single point of a molecule in our DFT code, with a search for lower electronic states (25 atoms): 20 s on one H100.", "ωB97M-V single point of a molecule in our DFT code, with a search for lower electronic states (25 atoms): 34 s on one H100.", "HSE06-D3(BJ) single point of a molecule in our DFT code, with a search for lower electronic states (5 atoms): 10 s on one H200."]}